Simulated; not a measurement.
{"formula": "AlAs", "space_group": "F-43m", "property": "sound speeds, the Debye temperature, and rough estimates of the thermal conductivity", "method": {"name": "Christoffel's equation for sound, starting from the crystal as relaxed in r²SCAN+D4", "program": "dft", "run_in": "r²SCAN+D4", "by_quantity": ["Debye temperature, longitudinal speed of sound, transverse speed of sound: r²SCAN+D4, from the elastic constants"], "in_general": "The elastic constants, from strained cells in the ground state's own method, give the speeds and the Debye temperature. Cahill's model gives the conductivity of a glass, and Slack's formula a rough one for the crystal, with no scattering calculated and the anharmonicity guessed from Poisson's ratio. In our test on 51 measured crystals, with r²SCAN's elastic constants, Slack's was typically off by a factor of 2.6, either way. The ground state's own program gives the stresses. Our own scripts fit the elastic constants to them, and apply the published formulas."}, "values": {"longitudinal_sound_speed_of_a_polycrystal_in_km/s": 6.08, "shear_sound_speed_of_a_polycrystal_in_km/s": 3.48, "Debye_mean_of_the_sound_speeds_in_km/s": 3.84, "highest_sound_speed_in_any_direction_in_km/s": 6.47, "lowest_sound_speed_in_any_direction_in_km/s": 2.86, "acoustic_impedance_of_a_polycrystal_in_MRayl": 22.7, "Debye_temperature_from_the_elastic_constants_in_K": 404, "least_lattice_thermal_conductivity_at_300_K_by_Cahill's_model_in_W/(m_K)": 0.81, "lattice_thermal_conductivity_at_300_K_by_Slack's_formula_in_W/(m_K)": 27.1}, "structure": {"cell": {"a": 5.66}, "sites": [["Al", "4a", 0, 0, 0], ["As", "4c", 0.25, 0.25, 0.25]], "relaxed_in": "r²SCAN+D4", "starting_structure": "a measured one from the Crystallography Open Database"}, "notes_on_the_results": {"notes": ["Sound, from the elastic constants by the DFT code's r²SCAN+D4: in a polycrystal 6.08 km/s lengthwise and 3.48 in shear, from a bulk modulus of 77.7 GPa, a shear modulus of 45.2 GPa and a density of 3.73 g/cm³. Its acoustic impedance is 22.7 MRayl.", "The three waves' speeds in km/s are 5.63, 3.97 and 3.97 along a. Over all directions they range from 2.86 to 6.47.", "Debye temperature: 404 K, from a mean speed of 3.84 km/s, which is over the single crystal's directions and weights the slowest waves most.", "Cahill's model gives 0.81 W/(m K) at 300 K for the conductivity that its lattice would have as a glass, which is roughly the least that it could have.", "Slack's formula gives 27 W/(m K) at 300 K, for 2 atoms in the primitive cell and a Grüneisen parameter of 1.53, which is only guessed from Poisson's ratio, 0.26. No scattering of phonons was calculated.", "A scan of these strained cells with the program dftd4 found no sharp step in D4."]}, "run_times": {"this_calculation": ["r²SCAN+D4 relaxation in a fixed cell for the elastic constants, 3 runs (2 atoms, 7×7×7 k-mesh): from 2 s (1 step) to 6 s (3 steps) on 4 vCPUs (Intel Xeon), summing to 13 s.", "dftd4, D4 dispersion coefficients under strain (2 atoms): 1 s on 4 vCPUs (AMD EPYC).", "Together these used 56 vCPU-seconds."]}}